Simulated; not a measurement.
{"formula": "Rh3SnH", "space_group": "Pm-3m", "property": "optical response and colour of a metal", "method": {"name": "r²SCAN", "program": "dft", "known_error": "In our tests on 21 metals, its reflectance near 633 nm missed the measured one by 4 percentage points in the median, but by 19 to 28 in copper, TiN and AuAl₂, and in an earlier test by 38 in VN."}, "notes": ["The spectrum is that of independent particles, without local fields or spin–orbit coupling. The free electrons' damping isn't calculated, but taken as 0.1 eV. The transitions between bands are smeared by 0.1 eV, and their lifetimes, which would smooth peaks and dips, are left out.", "A reflectance is a flat surface's at normal incidence, and the colour is that of its mirror reflection in daylight. They and ε are means over polarisations. The film is free-standing and has that mean ε, and the sunlight is AM1.5G. The sphere is far smaller than the wavelength, and a value for a range is a mean over photon energy.", "The lowest plasmon is taken as the first energy at which ε₁ rises through zero with an ε₂ under 2, or under 5 if that zero is sharp. The strongest peak of energy loss can lie far higher. Over 8 eV ε₁ often grazes zero, so the plasmon can be many eV wide, and another zero could have counted. Its energy hasn't been tested against measurement."], "values": {"unscreened_plasma_energy_of_free_electrons_eV": 4.08, "lowest_plasmon_eV": 14.38, "interband_onset_eV": null, "reflectance_percent": {"450 nm": 61, "550 nm": 66, "633 nm": 63, "650 nm": 63}, "permittivity_at_633_nm": {"ε1": 3.3, "ε2": 40}, "interband_ε2": {"0.5 eV": 22, "0.75 eV": 31, "1 eV": 34, "1.25 eV": 35, "1.5 eV": 28, "2 eV": 39, "3 eV": 17, "5 eV": 4.9}, "colour_CIELAB": {"L*": 84, "a*": -3, "b*": 4, "C*": 5}, "sunlight_absorbed_by_an_opaque_piece_percent": 40, "daylight_through_a_10_nm_film_percent": 12, "absorption_of_a_small_sphere_in_water_um2_per_um3": {"400 to 700 nm": 11, "700 to 1350 nm": 3.4}, "mean_interband_ε2_from_800_to_2500_nm": 31}, "structure": {"cell": {"a": 3.968}, "sites": [["Rh", "3c", 0, 0.5, 0.5], ["Sn", "1a", 0, 0, 0], ["H", "1b", 0.5, 0.5, 0.5]], "relaxed_in": "r²SCAN", "starting_structure": "a calculated one, made by putting other elements into a structure from the Materials Project or the Crystallography Open Database and relaxing it with the learned potential PET-OMat"}, "ground_state": {"method": "r²SCAN", "program": "dft", "energy_above_hull_meV_per_atom": 0, "magnetic_order": "none"}, "notes_on_the_results": {"notes": ["The mean ε₁ first rises through zero at 0.61 eV, but with an ε₂ of 32 that is too damped to count as a plasmon. The lowest zero that is sharp, or has little loss, is the plasmon at 14.38 eV.", "Up to 8 eV, the mean ε₂ of the transitions between bands has local peaks of 36 at 1.2 eV, 41 at 1.9 eV and 6.4 at 6.9 eV. It is already over 1 at 0.3 eV, the lowest energy that is looked at, so no onset is given. A clear window, in which it stays under 1 just above the plasmon, is looked for only where the plasmon lies under 5 eV.", "Between 0.5 and 5 eV, a small sphere of it in water absorbs with its most prominent peak at 4.84 eV, where its cross-section for each volume is 95 μm² per μm³ and ε is −2.3 + 5.1i. The sphere's plasmon needs ε₁ near −3.5 and a small ε₂."]}, "run_times": {"this_property": ["r²SCAN single point with independent-particle optics (5 atoms, 11×11×11 k-mesh, 70 bands, k·p interpolation between the k-points): 14 s on 4 vCPUs (AMD EPYC)."]}}